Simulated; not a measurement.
{"formula": "Sr2PdZn3Sn4", "space_group": "P-4m2", "property": "electric field gradients and quadrupole couplings", "method": {"name": "r²SCAN", "program": "our DFT code", "known_error": "In our tests on 74 crystals, 83 quadrupole couplings of various elements lay typically 10% from the measured ones, and within 25% four times in five, though small ones can be far off."}, "notes": ["The gradients are for atoms at rest. Vzz is the tensor's principal value of largest size. A coupling is the size of eQVzz/h, for the isotope's tabulated quadrupole moment Q (Stone, IAEA, INDC(NDS)-0833, 2021). A site's number counts its element's sites in the structure's order.", "Spin–orbit coupling is left out, which can move the gradients at and beside Sn. In our tests it moved some heavy elements' by next to nothing, and Bi's in Bi₂Se₃ by over half.", "The gradient at Pd is what is left of large parts that cancel. In our repeats of gradients over 0.3 × 10²¹ V/m² that passed our other checks, our DFT code's and VASP's sizes differed by over a quarter at 3 of 36 sites of Pd and 12 of 55 of Pt."], "caution": "Some of these results are doubtful; see the notes after them.", "values": {"sites": {"Sr": {"Vzz_1e21_V_per_m2": -1.58, "asymmetry": 0.53, "isotope": "87Sr", "quadrupole_coupling_size_MHz": 11.7, "highest_NQR_line_MHz": 1.9}, "Pd": {"Vzz_1e21_V_per_m2": -0.89, "asymmetry": 0.0, "isotope": "105Pd", "quadrupole_coupling_size_MHz": 14.2, "highest_NQR_line_MHz": 4.26}, "Zn1": {"Vzz_1e21_V_per_m2": -1.59, "asymmetry": 0.0, "Vzz_axis": "along c", "isotope": "67Zn", "quadrupole_coupling_size_MHz": 4.7, "highest_NQR_line_MHz": 1.41}, "Zn2": {"Vzz_1e21_V_per_m2": -2.23, "asymmetry": 0.05, "Vzz_axis": "along c (towards a neighbouring Sn)", "isotope": "67Zn", "quadrupole_coupling_size_MHz": 6.57, "highest_NQR_line_MHz": 1.97}, "Sn1": {"Vzz_1e21_V_per_m2": -16.8, "asymmetry": 0.0}, "Sn2": {"Vzz_1e21_V_per_m2": -15.1, "asymmetry": 0.0}, "Sn3": {"Vzz_1e21_V_per_m2": 2.22, "asymmetry": 0.96}}}, "structure": {"cell": {"a": 4.635, "c": 11.195}, "sites": [["Sr", "2g", 0, 0.5, 0.239], ["Pd", "1a", 0, 0, 0], ["Zn", "1b", 0.5, 0.5, 0], ["Zn", "2g", 0, 0.5, 0.6399], ["Sn", "1c", 0.5, 0.5, 0.5], ["Sn", "1d", 0, 0, 0.5], ["Sn", "2g", 0, 0.5, 0.8752]], "relaxed_in": "r²SCAN", "starting_structure": "a calculated one from the Alexandria database"}, "ground_state": {"method": "r²SCAN", "program": "our DFT code", "energy_above_hull_meV_per_atom": 43, "magnetic_order": "none"}, "notes_on_the_results": {"notes": ["At Sr, Pd, Sn1, Sn2 and Sn3, a coarser mesh of k-points may change the gradient by up to a quarter, or by 0.04 × 10²¹ V/m² where it is small.", "Where the asymmetry is near 1, Vzz's sign and axis say little."]}, "run_times": {"this_property": ["Our DFT code, r²SCAN single point with electric field gradients (10 atoms, 1,620 k-points): 26 s on 16 vCPUs (AMD EPYC).", "Our DFT code, r²SCAN single point with electric field gradients (10 atoms, 768 k-points): 55 s on 4 vCPUs (AMD EPYC).", "Together these used 11 vCPU-minutes."]}}